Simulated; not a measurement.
{"title": "Infrared bands before and after a step. SiH₂Cl₂(g) → SiH₂Cl* + Cl*, at the two atoms of one dimer (bare Si and bare C) on otherwise H-covered Si(001)-2×1", "sort": "dissociative adsorption", "process": "epitaxy on Si from the vapour, or its doping, pretreatment or contamination", "equation": "SiH₂Cl₂(g) → SiH₂Cl* + Cl*", "surface": "H-covered Si(001)-2×1: rows of dimers, eight to a cell. Each dangling bond bears H, except at the reacting site. The site is the two atoms of one dimer (Si and C), which are bare. What it costs to uncover a site isn't counted. In the equation, * marks a group on the surface.", "molecules": ["dichlorosilane"], "series": [{"series": "dissociative adsorption, as the site's atoms change (reaction: SiH₂Cl₂(g) → SiH₂Cl* + Cl*; crystal: Si; face: (001)-2×1; cover of the other sites: H; site: the two atoms of one dimer)", "what_changes": "the site's atoms", "here": "at the two atoms of one dimer (bare Si and bare C)"}, {"series": "dissociative adsorption, as the reaction changes (crystal: Si; face: (001)-2×1; cover of the other sites: H; at the two atoms of one dimer (bare Si and bare C))", "what_changes": "the reaction", "here": "SiH₂Cl₂(g) → SiH₂Cl* + Cl*"}], "method": {"structures": "The slab has 7 atomic layers, and was built at the bulk's r²SCAN+rVV10 lattice constants. Its lowest two layers are held, as is the underside's ending of H. The top's reconstruction and cover were chosen, and weren't tested against others. A learned potential (or in a few steps a rule) proposed the step's product, and r²SCAN+rVV10 in our DFT code relaxed it and the surface before the step. Lower forms may exist. The periodic cell is 15.37 by 15.37 Å at 90°, with about 10 Å of vacuum along z. For this record each method relaxed all but the 64 held atoms again, in that same cell, by our quasi-Newton optimiser on VASP's forces, to 0.015 eV/Å unless a doubt says otherwise.", "dft": "Plane-wave PAW DFT in VASP 6.6.1, with a cutoff of 520 eV, the single k-point (0.25, 0.25), Gaussian smearing of 0.02 eV, a dipole correction, and no spin unless a note says so. A value is r²SCAN+rVV10's unless it names another method.", "vibrations": "Each method's force constants are from central differences of its forces, at ±0.03 Å, or ±0.015 Å for an H on C, N, O, F or another H. Only the atoms whose positions are listed move: the added and the reacting groups, some other groups whose bond to H the step stretches, shortens or turns, and some of the atoms that hold them. The others are held in place, and atoms that a translation of the slab relates share their constants.", "bands": "A band gathers nearby modes with one assignment, and gives their summed intensity and their mean wavenumber, weighted by the intensities of r²SCAN+rVV10's modes. Another method's modes, and those with every moving H replaced by D, are matched by overlap, and left out where that is poor. Modes under 300 cm⁻¹ aren't given, nor the slab's own, nor most that are dark because like groups move out of phase. A band's coupling is the kinetic energy that the held neighbours would have as free masses, as a share of its own. It's stated from 4%, where the band is less sure, and the band is left out from 8%, or from 30% for a ligand's own motion. Some that are given still lie among the slab's own phonons, and would mix with them.", "assignments": "Our code makes the assignments, by each bond's share of the potential energy and the bends' kinetic energies. Shares are rough for bends, and for bonds in a ring or a bridge, so a name with a share under half is unsure too. “On” lists a group's bonded neighbours, and a dash says nothing of a bond's order. Symmetric and antisymmetric compare a bridge's bonds to like atoms, and otherwise the like bonds of the atom that is named first. A skeletal bend changes the directions of the named atom's bonds to heavy atoms. Its share is scaled down above 1100 cm⁻¹, where such motion is mostly recoil. A force constant is the Cartesian one between the bond's two atoms, along the bond, and not a valence one.", "intensities": "An intensity is the usual double-harmonic one, per mole of cells, for only the named directions of the field. The normal one is from the slope of the whole cell's dipole, so it includes the slab's screening, and is that for a field in the vacuum. That slope is found from the forces in fields of ±0.1 V/Å. The in-plane one sums both directions, from PBEsol's Born charges by perturbation theory, with no dipole correction. These are rough on so few k-points, and what their sum misses zero by is taken off the slab's own heavy atoms. ", "anharmonicity": "“With anharmonicity” is an estimate for stretches of H, which takes each bond as a Morse oscillator whose exponent is from DFT's forces at ±0.06 Å, with one exponent for all of a carbon's H. It's rough for hydrogen-bonded groups."}, "known_errors": ["Against 31 measured bands of groups on semiconductors, r²SCAN+rVV10's wavenumbers (with anharmonicity for stretches of H, and otherwise harmonic) are a median 0.6% off, or 12 cm⁻¹, with 12 too high. 30 are within 6%, and the worst is 7% off. Of 23 differences of 20 cm⁻¹ or more between like bands, 23 have the right sign, and their median error is 30%. That passed our marks, which were a median of 2.5%, nine in ten within 6%, four signs in five, and differences to 50%.", "Intensities weren't checked on surfaces. In 21 measured bands of 8 small gases, r²SCAN+rVV10's are a median 18% off, and lie between 0.7 and 1.6 times the measured ones, which are themselves unsure by 10 to 20%.", "On 10 structures, letting one more shell of atoms move moved the bands above 1200 cm⁻¹ by a median of under 0.1% (at most 0.9%), and moved or split the lower ones by a median 0.7% (at most 7.4%). The former's intensities of over 10 km/mol changed by a median of under 1% (at most 87%).", "On 10 structures, a cutoff of 800 eV with finer grids (or on a metal a finer k-mesh and semicore shells) moved the bands above 1200 cm⁻¹ by a median 0.4% (at most 0.9%), and moved or split the lower ones by a median 0.2% (at most 2.1%). The former's intensities of over 10 km/mol changed by a median 3% (at most 25%).", "Wavenumbers are unscaled, and are for this one structure at rest, with its periodic images moving in phase. Overtones, Fermi resonances, line widths, temperature, other conformers and sites, and coupling to groups that are held are all left out."], "after_the_step": {"moving_atoms": "Si₂CH₂Cl₂", "modes_given": "10 of 21", "bands": [{"assignment": "Si–H stretch of SiH₂ on C and Cl", "at": "Si159", "modes": 2, "harmonic_per_cm": {"r²SCAN+rVV10": 2177, "rev-vdW-DF2": 2105, "PBEsol": 2095}, "with_anharmonicity_per_cm": 2098, "harmonic_with_D_per_cm": 1566, "bond_Å": {"r²SCAN+rVV10": 1.487, "rev-vdW-DF2": 1.5, "PBEsol": 1.505}, "force_constant_eV_per_Å2": 16.0}, {"assignment": "scissor of SiH₂ on C and Cl", "at": "Si159", "modes": 1, "harmonic_per_cm": {"r²SCAN+rVV10": 951, "rev-vdW-DF2": 914, "PBEsol": 882}, "harmonic_with_D_per_cm": 685}, {"assignment": "wag of SiH₂ on C and Cl", "at": "Si159", "share_percent": 76, "modes": 1, "harmonic_per_cm": {"r²SCAN+rVV10": 892, "rev-vdW-DF2": 853, "PBEsol": 833}, "harmonic_with_D_per_cm": 672}, {"assignment": "C–Si stretch of SiH₂ on C and Cl", "at": "Si159", "share_percent": 65, "mixed_with": "Si–C stretch of C on four Si (25%)", "modes": 1, "harmonic_per_cm": {"r²SCAN+rVV10": 779, "rev-vdW-DF2": 756, "PBEsol": 769}, "harmonic_with_D_per_cm": 784, "bond_Å": {"r²SCAN+rVV10": 1.888, "rev-vdW-DF2": 1.897, "PBEsol": 1.889}, "force_constant_eV_per_Å2": 11.5}, {"assignment": "twist of SiH₂ on C and Cl", "at": "Si159", "modes": 1, "harmonic_per_cm": {"r²SCAN+rVV10": 770, "rev-vdW-DF2": 734, "PBEsol": 716}, "harmonic_with_D_per_cm": 534, "normal_intensity_km_per_mol": {"r²SCAN+rVV10": 0.2, "rev-vdW-DF2": 0.0, "PBEsol": 0.0}}, {"assignment": "mixed rock of SiH₂ and antisymmetric Si–C stretch", "modes": 1, "harmonic_per_cm": {"r²SCAN+rVV10": 638, "rev-vdW-DF2": 617, "PBEsol": 615}, "harmonic_with_D_per_cm": 616, "normal_intensity_km_per_mol": {"r²SCAN+rVV10": 0.1, "rev-vdW-DF2": 0.1, "PBEsol": 0.1}}, {"assignment": "antisymmetric Si–C stretch of C on four Si", "at": "C12", "share_percent": 57, "mixed_with": "Si–Cl stretch of Cl on Si (35%)", "modes": 1, "harmonic_per_cm": {"r²SCAN+rVV10": 591, "rev-vdW-DF2": 571, "PBEsol": 584}, "harmonic_with_D_per_cm": 565, "bond_Å": {"r²SCAN+rVV10": 1.989, "rev-vdW-DF2": 1.994, "PBEsol": 1.979}, "force_constant_eV_per_Å2": 5.8}, {"assignment": "Si–Cl stretch of Cl on Si", "at": "Cl160 Cl161", "share_percent": 69, "mixed_with": "antisymmetric Si–C stretch of C on four Si (21%)", "coupling_percent": 4, "modes": 2, "harmonic_per_cm": {"r²SCAN+rVV10": 518, "rev-vdW-DF2": 498, "PBEsol": 512}, "range_per_cm": [512, 538], "by_field_per_cm": {"normal": 522, "in_plane": 517}, "harmonic_with_D_per_cm": 516, "bond_Å": {"r²SCAN+rVV10": 2.061, "rev-vdW-DF2": 2.079, "PBEsol": 2.067}, "force_constant_eV_per_Å2": 14.2}], "strongest_left_out_for_their_coupling": ["antisymmetric Si–C stretch of C on four Si", "skeletal bend at Si on C, Cl and two Si"], "agreement": "rev-vdW-DF2's wavenumbers lie a mean 3.7% below r²SCAN+rVV10's, and it agrees on the order of 12 of 12 pairs of bands 20 to 200 cm⁻¹ apart. PBEsol's wavenumbers lie a mean 4.0% below r²SCAN+rVV10's, and it agrees on the order of 12 of 12 pairs of bands 20 to 200 cm⁻¹ apart.", "positions_Å": "Si11 8.83 7.69 13.56; C12 10.81 7.69 13.39; Si159 12.02 7.69 14.84; Cl160 8.21 7.68 15.54; Cl161 11.32 7.78 16.76; H162 12.86 6.47 14.76; H163 12.92 8.87 14.69"}, "difference_spectrum": {"about": "r²SCAN+rVV10's harmonic spectrum of the moving groups alone, after the step less before, for a field along the normal, with Gaussian lines 20 cm⁻¹ wide at half height. These are its largest peaks above 1020 cm⁻¹ that come from the bands given, each as the km/mol of one line of the same height. A band that only shifts makes a loss beside a gain, though one of the two can be too low or too weak to be listed. Gases aren't included. Nor are any groups that were held, whose intensities can change by as much or more, as an adsorbate screens or turns them.", "peaks": [{"per_cm": 2178, "mostly": "Si–H stretch of SiH₂ on C and Cl"}]}, "notes": ["No bands were calculated before the step, where the reacting site has only bare atoms."], "run_times": ["r²SCAN+rVV10 relaxation in VASP, after a rough warm-up in PBEsol (163 atoms): 827 s on 32 vCPUs (AMD EPYC).", "r²SCAN+rVV10 force constants and dipole derivatives by finite differences in VASP, after a rough warm-up in PBEsol, 2 runs (163 atoms): 8,287 to 17,436 s each on 32 vCPUs (AMD EPYC).", "r²SCAN+rVV10 forces in two fields along the normal in VASP, after a rough warm-up in PBEsol (163 atoms): 1,246 s on 32 vCPUs (AMD EPYC).", "rev-vdW-DF2 relaxation in VASP, after a rough warm-up in PBEsol (163 atoms): 1,237 s on 16 vCPUs (AMD EPYC).", "rev-vdW-DF2 force constants and dipole derivatives by finite differences in VASP, after a rough warm-up in PBEsol (163 atoms): 14,389 s on 16 vCPUs (AMD EPYC).", "rev-vdW-DF2 forces in two fields along the normal in VASP, after a rough warm-up in PBEsol (163 atoms): 1,191 s on 16 vCPUs (Intel Xeon).", "PBEsol relaxation in VASP, after a rough warm-up in PBEsol (163 atoms): 543 s on 16 vCPUs (AMD EPYC).", "PBEsol force constants and dipole derivatives by finite differences in VASP, after a rough warm-up in PBEsol (163 atoms): 8,605 s on 16 vCPUs (AMD EPYC).", "PBEsol Born charges by perturbation theory in VASP, after a rough warm-up in PBEsol (163 atoms): 3,407 s on 16 vCPUs (AMD EPYC).", "PBEsol forces in two fields along the normal in VASP, after a rough warm-up in PBEsol (163 atoms): 719 s on 16 vCPUs (Intel Xeon)."]}